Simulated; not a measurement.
{"formula": "ZnAl2Se3S", "space_group": "P1", "property": "lattice thermal conductivity", "of": {"temperature_K": 600}, "method": {"name": "the phonons' Boltzmann equation with three-phonon, four-phonon and isotope scattering, and wave-like tunnelling between branches, on forces from r²SCAN", "program": "The DFT code, phono3py 4.13 and FourPhonon 1.3, with our own scripts for the force constants", "known_error": "In our test of r²SCAN near 300 K on 44 crystals that are bonded in three dimensions, it lay typically 13% above single crystals' measured values and 50% above polycrystals', and one in ten was off by a factor of 2."}, "notes": ["Se and S are ordered here on sites with like surroundings, over which a real sample may mix them at random. The conductivity is the ordered model's. Scattering by disorder is left out, so the disordered alloy's may be several times lower, above all where it mixes unlike masses.", "The conductivity is a mean over directions, for the perfect lattice as it is at 0 K, whether or not that survives to this temperature.", "The force constants were fitted to the forces in 296 randomly displaced supercells, with Born charges found by perturbation theory with r²SCAN.", "The strongest bonds set the cubic forces' share, which says little of a loosely held atom.", "The carriers' medians are weighted by the heat that each mode carries, and that of the free path needn't be the product of the other two. These medians follow whichever modes still carry the heat, so more scattering can raise them.", "Branches are counted from the lowest at each wavevector.", "The phonons' mesh has 1,859 wavevectors, and a listed mode's share of the heat is that of all its equivalent wavevectors together. The modes nearest Γ also stand for the longer waves that the mesh misses, so their shares, and those of the lowest frequencies, depend on the mesh.", "Tunnelling between branches is in the conductivity, and is left out of the shares of the heat and of the medians.", "An element's sites are numbered in the order in which the structure lists them.", "Wavevectors q are in the reciprocal axes of the conventional cell.", "The remaining notes are on the crystal's structure and ground state.", "The gap in r²SCAN is typically 20 to 30% too narrow, by our tests."], "structure": {"cell": {"a": 5.504, "b": 5.517, "c": 6.625, "alpha": 114.62, "beta": 113.78, "gamma": 90.62}, "sites": [["Zn", "1a", 0, 0, 0], ["Al", "1a", 0.5109, 0.5101, 0.9999], ["Al", "1a", 0.7537, 0.2659, 0.5098], ["Se", "1a", 0.1349, 0.1237, 0.7368], ["Se", "1a", 0.3843, 0.8765, 0.2668], ["Se", "1a", 0.8911, 0.4033, 0.2669], ["S", "1a", 0.63, 0.6201, 0.7523]], "relaxed_in": "r²SCAN", "starting_structure": "a calculated one from the Open Quantum Materials Database"}, "values": {"conductivity_W_per_m_K": 4.9, "conductivity_by_axis_W_per_m_K": {"a": 4.5, "b": 4.5, "c": 5.2}, "principal_conductivities_W_per_m_K": [4.5, 4.5, 5.8], "isotopically_pure_conductivity_W_per_m_K": 5.0, "conductivity_in_100_nm_grains_W_per_m_K": 2.8, "conductivity_by_axis_within_one_100_nm_grain_W_per_m_K": {"a": 2.6, "b": 2.6, "c": 3.0}, "frequency_below_which_heat_is_carried_in_100_nm_grains_cm-1": {"50%": 52, "90%": 99}, "percent_of_heat_by_the_lowest_three_branches_in_100_nm_grains": 86, "lattice_thermal_diffusivity_mm2_per_s": 2.9, "isochoric_heat_capacity_MJ_per_m3_K": 1.72, "heat_carriers": {"median_free_path_nm": 68, "median_speed_km_per_s": 2.6, "median_lifetime_ps": 24, "percent_of_heat_capacity_that_carries_half_the_heat": 0.9}, "frequency_below_which_heat_is_carried_cm-1": {"50%": 45, "90%": 74}, "percent_of_heat_by_frequency_cm-1": {"0 to 20": 12, "20 to 40": 31, "40 to 60": 35, "60 to 80": 14, "80 to 100": 3, "100 to 120": 2, "over 120": 4}, "percent_of_heat_by_branch": {"1": 38, "2": 32, "3": 23, "4": 1, "5": 1, "6": 1, "7 to 21": 5}, "modes_that_carry_the_most_heat": [{"branch": 1, "at": "q = (1/13, 0, 0)", "equivalent_wavevectors": 2, "frequency_cm-1": 12, "speed_km_per_s": 2.9, "lifetime_ps": 200, "percent_of_heat": 1.6}, {"branch": 1, "at": "q = (0, 1/13, −1/13)", "equivalent_wavevectors": 2, "frequency_cm-1": 12, "speed_km_per_s": 2.9, "lifetime_ps": 180, "percent_of_heat": 1.5}, {"branch": 3, "at": "q = (1/13, 0, 0)", "equivalent_wavevectors": 2, "frequency_cm-1": 23, "speed_km_per_s": 4.3, "lifetime_ps": 78, "percent_of_heat": 1.5}, {"branch": 3, "at": "q = (0, 1/13, −1/13)", "equivalent_wavevectors": 2, "frequency_cm-1": 23, "speed_km_per_s": 4.4, "lifetime_ps": 70, "percent_of_heat": 1.4}, {"branch": 3, "at": "q = (0, 0, 1/11)", "equivalent_wavevectors": 2, "frequency_cm-1": 24, "speed_km_per_s": 4.3, "lifetime_ps": 67, "percent_of_heat": 1.2}, {"branch": 1, "at": "q = (1/13, 0, −1/11)", "equivalent_wavevectors": 2, "frequency_cm-1": 13, "speed_km_per_s": 2.3, "lifetime_ps": 200, "percent_of_heat": 1.1}, {"branch": 3, "at": "q = (0, 1/13, 2/143)", "equivalent_wavevectors": 2, "frequency_cm-1": 28, "speed_km_per_s": 4.8, "lifetime_ps": 45, "percent_of_heat": 1.1}, {"branch": 3, "at": "q = (1/13, 0, −1/11)", "equivalent_wavevectors": 2, "frequency_cm-1": 27, "speed_km_per_s": 4.7, "lifetime_ps": 43, "percent_of_heat": 1.0}], "heat_capacity_weighted_anharmonic_linewidth_percent_of_frequency": 2.3, "cubic_forces_at_classical_thermal_displacements_percent_of_harmonic": 25, "four_phonon_percent_of_heat_carrying_phonons_scattering": 13, "tunnelling_percent_of_conductivity": 2}, "ground_state": {"method": "r²SCAN", "program": "dft", "energy_above_hull_meV_per_atom": 6, "magnetic_order": "none"}, "notes_on_the_results": {"notes": ["The direction of the lowest principal value lies 42° from a.", "The conductivity would be 16% higher without four-phonon scattering, and unchanged in the relaxation-time approximation.", "Our own correction for the longest sound waves, which phono3py's mesh samples poorly, gives 10% of the conductivity.", "The grains' walls are taken to scatter every phonon. The conductivity in grains includes 0.10 W/(m K) of tunnelling, which was calculated again with the walls' scattering added to the modes' widths. The values by axis within one grain include tunnelling.", "By the fitted force constants, the lowest optical mode at Γ is 88 cm⁻¹, with 62% of its kinetic energy on Se (26% on Se2 and 23% on Se3) and 30% on Zn; and the lowest mode of the waves that double the cell, at q = (0, 1/2, 0), is 55 cm⁻¹, with 62% of its kinetic energy on Se (26% on Se1 and 21% on Se3), 23% on Zn and 11% on Al. A mode can be low because its atoms are heavy, so these shares needn't show which atom is held most loosely.", "A separate calculation of its harmonic spectrum, by frozen waves, found no imaginary mode at its own wavevectors."]}, "run_times": {"this_property": ["Drawing of randomly displaced supercells: 1 s on 4 vCPUs (AMD EPYC).", "r²SCAN single point, 244 runs: from 11 s (21 atoms, 9 k-points) to 30 s (28 atoms, 12 k-points) on 4 vCPUs (AMD EPYC), summing to 82 min.", "r²SCAN single point, 56 runs: from 6 s (35 atoms, 12 k-points) to 18 s (35 atoms, 3×3×3 k-mesh) on 16 vCPUs, summing to 9.6 min.", "r²SCAN DFPT permittivity and Born charges with their ground state (7 atoms, 4×4×4 k-mesh, further k-points of its own for the field's response): 17 s on 16 vCPUs (AMD EPYC).", "phono3py and FourPhonon, phonon Boltzmann transport with three-phonon scattering and randomly sampled four-phonon processes, after a fit of force constants to given forces (7 atoms, 1,859 three-phonon q-points): 13 min on 16 vCPUs (AMD EPYC).", "Together these used 11 vCPU-hours."]}}